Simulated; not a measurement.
{"formula": "RbLiNp2Te4", "space_group": "Cmcm", "property": "Mössbauer parameters", "of": {"nucleus": "237Np"}, "method": {"name": "r²SCAN+rVV10", "program": "dft", "known_error": "In our tests its isomer shifts missed 6 measured ones by 6 mm/s on average, of a range of 92."}, "notes": ["The parameters are for atoms at rest. They are calculated with harder PAW data than usual. Velocities are for the γ ray of 59.54 keV. The coupling is eQVzz, for the ground level's tabulated quadrupole moment Q of +3886 mb (Stone, IAEA, INDC(NDS)-0833, 2021).", "The isomer shift is against NpAl₂, from the density at the nucleus by a straight line that is fitted to the measured shifts of 6 sites. So few sites, of which only one is in a metal, make the known error itself unsure. The one of Np(VI) was missed by 16 mm/s when it was left out of the fit. We haven't compared this nucleus's calculated couplings with measured ones.", "Spin–orbit coupling is left out, which can move the gradients at and beside Np and Te. In our tests it moved some heavy elements' by next to nothing, and Bi's in Bi₂Se₃ by over half.", "The gradients are those of the magnetic state, whose order, uneven filling of the orbitals or slight distortion can give a site a gradient or an asymmetry that the structure's symmetry forbids.", "The remaining notes are on the crystal's structure and ground state.", "A partly filled 5f shell has several states in r²SCAN, and a calculation can end in one that is up to 0.1 eV per atom above the lowest, with another gap and another ranking of the magnetic orders.", "The ground state's moments on neptunium are the spins alone, without the orbital moments that spin–orbit coupling brings. The real moments on neptunium, and their order, may be quite different, or they may vanish.", "The ground state's band edges weren't searched for again with spin–orbit coupling, so its gap with that may be too wide. The ground state's two gaps alone don't show whether spin–orbit coupling has inverted the bands.", "With moments on an open 5f shell, the gap in r²SCAN+rVV10 was typically one to two thirds of HSE06's in our tests, both without spin–orbit coupling, which may narrow them.", "With spin–orbit coupling a gap in r²SCAN+rVV10 is usually too narrow, unless the bands are inverted, so it needn't be nearer the real one than the gap without.", "r²SCAN+rVV10 can choose the wrong magnetic order, or give one to a crystal that really has none."], "values": {"sites": {"Np": {"isomer_shift_mm_per_s": 25, "quadrupole_coupling_mm_per_s": null}}}, "structure": {"cell": {"a": 4.581, "b": 15.226, "c": 15.872}, "sites": [["Rb", "4c", 0, 0.1116, 0.25], ["Li", "4c", 0, 0.8371, 0.25], ["Np", "8f", 0, 0.3666, 0.062], ["Te", "4a", 0, 0, 0], ["Te", "4c", 0, 0.432, 0.25], ["Te", "8f", 0, 0.2659, 0.6108]], "relaxed_in": "r²SCAN+rVV10", "starting_structure": "a calculated one from the Alexandria database"}, "ground_state": {"method": "r²SCAN+rVV10", "program": "dft", "energy_above_hull_meV_per_atom": 1, "magnetic_order": "antiferromagnetic", "kind_of_order_is_decided_in_this_method": false}, "notes_on_the_results": {"notes": ["At Np the calculation gives a quadrupole coupling eQVzz of +10.08 mm/s, from Vzz = +5.15 at 72° to its shortest bond (to Te) and η = 0.63, with Vzz in 10²¹ V/m².", "No quadrupole coupling is given as a value, since the f shell may be partly filled, and this calculation can't be relied on for which of its orbitals are filled.", "No hyperfine field is given, since at Np it usually comes mostly from the 5f electrons' orbital moment, which needs spin–orbit coupling."]}, "run_times": {"this_property": ["r²SCAN+rVV10 single point with electric field gradients (32 atoms, 40 k-points, spin-polarised, 800 eV cutoff): 25 min on 32 vCPUs (Intel Xeon)."]}}